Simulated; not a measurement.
{"what": "The least recoil energy that knocks S off a surface, as in sputtering and in the ion step of plasma atomic layer etching", "surface": "bare Cu(110), then modified (added S: 2 in the cell, or 2.8 per nm²)", "kick": "It's given to the S atom, along the outward normal.", "series": "Other records change the material, its ending, the modifier, its coverage, the kicked atoms or the angle.", "method": "Born–Oppenheimer molecular dynamics in plane-wave PAW DFT, with r²SCAN in VASP, a cutoff of 400 eV and no dipole correction. It has a shifted 2×2 mesh, Gaussian smearing of 0.2 eV, whose free energy it follows, and the PAW files Cu and S.", "search": "The kicked atoms are given one common velocity, and the rest start still, at 0 K. Velocity Verlet moves them on VASP's forces, with no thermostat and a time step that keeps each move under about 0.1 Å. As bonds stretch, the electrons are solved again from spin-polarised starts, and a lower state is taken. A trial near the threshold then goes back to about where that state became the lower. The energy that it still gains is added to the outward motion of the kicked atoms and their ligands. A trial ends once the leading atom has turned back, or has come clear, with whatever it carries, by 2.5 Å more than the covalent radii's sum and at least 4 Å, or by 0.8 Å less once it's over the whole slab and pulled by under 0.2 eV/Å. One that does neither in 1.6 ps or 700 steps, or that nears the slab's next image, counts as not leaving. One that is clear counts as leaving if it has energy to spare. That is its kinetic energy along the normal, less the binding that remains and the numerical drift of the total energy, of which a hot molecule, or one with atoms that weren't kicked, is charged only its rise's share. The binding comes from the slab and the fragment calculated apart, each neutral and as it stands. Kicks are tried until one that takes it off and one that doesn't lie within 6%. That assumes that a stronger kick never does less, which can fail where the atom runs into others or can take them with it. Where that seemed likely, a weaker kick was tried too.", "limits": "This is one site and one direction, and counts only the first flight. What leaves is taken to be neutral, and the electrons stay in their lowest state that was found. Their total spin is free to change, which a real flight may be too quick for, and would then cost more. There are no vibrations, which would spread the threshold, and no spin–orbit coupling, which would lower it for a heavy open-shell atom. It isn't the ion energy at which sputtering begins, since an ion passes on only part of its energy, and that has to be turned outwards.", "check_against_measurements": "Three thresholds in r²SCAN were checked against electron-beam damage. A threshold's largest part is the energy to free an atom, which was checked by 24 elements' cohesive energies, without zero-point or spin–orbit terms. In r²SCAN those are a mean of 0.36 eV (6%) off, and the differences between elements 0.51 eV (25%), of which 94% have the right sign. The three thresholds meet the marks that were set beforehand, but those differences miss theirs, of 20%, so a comparison between elemental solids is rough. Its bonds to other elements weren't checked.", "slab": "Cu₆₄S₂, over 72 Å². The slab was cut from the bulk crystal, with 8 atomic layers. The lowest 3 are held at the bulk's places. The modified layer is the lowest, in r²SCAN+rVV10 in our DFT code, of those that learned potentials proposed after 6,836 trial structures. A plasma leaves a layer that is less ordered, and often thicker. Its lattice is r²SCAN+rVV10's, from our DFT code. Its free atoms were relaxed in r²SCAN in VASP, to a largest force of 0.02 eV/Å.", "threshold_in_r²SCAN": {"eV": 5.45, "between_eV": [5.302, 5.594], "found": "as the middle of those two kicks, to within 2.7%", "the_S_leaves_just_above_it_as": "S", "ratio_to_the_frozen_removal_energy": 1.05}, "the_kicked_atoms": {"about": "In r²SCAN, before the kick. Bonds are judged by distance, up to 1.25 times the covalent radii's sum, but none is counted between a compound's cations, and only one for an H on a non-metal. Bader's charges scatter by about 0.1 e between like atoms.", "kicked_mass_Da": 32.1, "depth_of_the_S_under_the_highest_atom_Å": 0.0, "bonds_to_the_rest_Å": {"S–Cu": [2.34, 2.34, 2.35, 2.35, 2.36]}, "Bader_charges_e": {"the_kicked_S": -0.73, "mean_of_the_atoms_that_hold_it": {"Cu": 0.13}}}, "frozen_removal_energy": {"about": "The energy to take the kicked atoms far away with every atom frozen, theirs and the slab's, as single points on the r²SCAN structure. The slab and the free atoms are each neutral, and each the lowest that a few starting spins led to. The other methods start from r²SCAN's electronic states, and only rVV10 has long-range dispersion. Nothing relaxes, so it's more than a desorption energy.", "eV": {"r²SCAN": 5.19, "r²SCAN+rVV10": 5.41, "PBEsol": 5.63, "RPBE": 4.41}, "the_methods": "agree that it costs energy", "spread_eV": 1.21, "spread_%_of_r²SCAN's": 23.4, "moments_in_r²SCAN_μB": {"free S": 2, "the slab that is left": 0.02}}, "trials_in_r²SCAN": [{"kick_eV": 5.302, "outcome": "the S turned back", "after_fs": 209, "steps_calculated": 65, "highest_rise_Å": 2.93, "gained_by_changes_of_spin_state_eV": 0.01, "drift_of_the_total_energy_%_of_the_kick": -1.6}, {"kick_eV": 5.594, "outcome": "S leaves", "after_fs": 111, "steps_calculated": 42, "highest_rise_Å": 3.09, "kinetic_energy_along_the_normal_eV": 0.26, "binding_that_remains_eV": 0.2, "spare_eV": 0.13, "gained_by_changes_of_spin_state_eV": 0.01, "drift_of_the_total_energy_%_of_the_kick": -1.4}, {"kick_eV": 7.57, "outcome": "S leaves", "after_fs": 66, "steps_calculated": 36, "highest_rise_Å": 3.21, "kinetic_energy_along_the_normal_eV": 2.34, "binding_that_remains_eV": 0.16, "spare_eV": 2.23, "gained_by_changes_of_spin_state_eV": 0.01, "drift_of_the_total_energy_%_of_the_kick": -0.6}], "the_slowest_flight_that_left": {"about": "In r²SCAN, after the kick of 5.594 eV. The rise, the kinetic energy and the pull are along the normal, for the centre of mass of the kicked atoms with any ligands that hung on them, less any that have broken away. Their moment is that within the PAW spheres, which hold only part of it.", "columns": ["fs", "rise_Å", "kinetic_energy_eV", "the_cell's_potential_energy_eV", "pull_back_eV_per_Å", "moment_μB"], "rows": [[9.22, 0.52, 4.89, 0.68, 2.37, 0.0], [19.88, 1.05, 3.38, 2.14, 3.09, 0.0], [33.39, 1.58, 1.82, 3.62, 2.72, 0.0], [48.54, 2.02, 1.07, 4.31, 1.35, 0.75], [72.48, 2.53, 0.54, 4.86, 0.79, 0.91], [106.46, 3.04, 0.27, 5.1, 0.25, 0.97]], "hardest_pull_eV_per_Å": 3.13, "at_a_rise_of_Å": 1.14, "as_S_comes_clear": {"angle_from_the_normal_deg": 0, "kinetic_energy_of_its_sideways_motion_eV": 0.0, "kinetic_energy_of_the_slab_eV": 0.15, "largest_move_of_an_atom_of_the_slab_Å": 0.19}}, "least_energy_of_a_particle_that_could_give_the_kick": {"about": "By the kinematics of one elastic head-on collision, from the r²SCAN threshold. They hold only for one direct hit from behind the atom, as by an electron that has crossed a thin foil, and aren't thresholds for a plasma's ions.", "an_ion_eV": {"He": 13.8, "Ne": 5.75, "Ar": 5.51, "Kr": 6.81, "Xe": 8.63}, "an_electron_keV": 74.2}, "tests_of_the_method": {"The frozen removal energy in r²SCAN on a Γ-centred 3×5 mesh": {"eV": 5.13, "difference_eV": -0.07, "difference_%": -1.3}}, "structure": {"about": "In Å, with atoms counted from 0.", "cell": [[10.07, 0.0, 0.0], [0.0, 7.121, 0.0], [0.0, 0.0, 23.8]], "symbols": ["Cu", "Cu", "Cu", "Cu", "Cu", "Cu", "Cu", "Cu", "Cu", "Cu", "Cu", "Cu", "Cu", "Cu", "Cu", "Cu", "Cu", "Cu", "Cu", "Cu", "Cu", "Cu", "Cu", "Cu", "Cu", "Cu", "Cu", "Cu", "Cu", "Cu", "Cu", "Cu", "Cu", "Cu", "Cu", "Cu", "Cu", "Cu", "Cu", "Cu", "Cu", "Cu", "Cu", "Cu", "Cu", "Cu", "Cu", "Cu", "Cu", "Cu", "Cu", "Cu", "Cu", "Cu", "Cu", "Cu", "Cu", "Cu", "Cu", "Cu", "Cu", "Cu", "Cu", "Cu", "S", "S"], "positions": [[1.259, 1.78, 2.0], [1.259, 5.34, 2.0], [3.776, 1.78, 2.0], [3.776, 5.34, 2.0], [6.294, 1.78, 2.0], [6.294, 5.34, 2.0], [8.811, 1.78, 2.0], [8.811, 5.34, 2.0], [2.518, 3.56, 3.259], [2.518, 0.0, 3.259], [5.035, 3.56, 3.259], [5.035, 0.0, 3.259], [7.552, 3.56, 3.259], [7.552, 0.0, 3.259], [0.0, 3.56, 3.259], [0.0, 0.0, 3.259], [3.776, 5.34, 4.518], [3.776, 1.78, 4.518], [6.294, 5.34, 4.518], [6.294, 1.78, 4.518], [8.811, 5.34, 4.518], [8.811, 1.78, 4.518], [1.259, 5.34, 4.518], [1.259, 1.78, 4.518], [5.032, 0.006, 5.803], [5.032, 3.555, 5.803], [7.555, -0.005, 5.803], [7.555, 3.566, 5.803], [-0.003, -0.006, 5.803], [-0.003, 3.566, 5.803], [2.52, 0.005, 5.803], [2.52, 3.555, 5.803], [6.304, 1.78, 7.079], [6.283, 5.34, 7.078], [8.811, 1.78, 7.078], [8.811, 5.34, 7.108], [1.248, 1.78, 7.078], [1.269, 5.34, 7.079], [3.776, 1.78, 7.108], [3.776, 5.34, 7.078], [7.536, 3.568, 8.349], [7.536, -0.008, 8.349], [0.014, 3.568, 8.349], [0.014, -0.008, 8.349], [2.501, 3.552, 8.349], [2.501, 0.008, 8.349], [5.049, 3.553, 8.349], [5.049, 0.008, 8.349], [8.81, 5.34, 9.734], [8.808, 1.78, 9.525], [1.176, 5.34, 9.704], [1.336, 1.78, 9.703], [3.773, 5.34, 9.525], [3.775, 1.78, 9.734], [6.371, 5.34, 9.703], [6.211, 1.78, 9.704], [0.008, 0.076, 10.898], [0.008, 3.484, 10.898], [2.502, -0.073, 10.899], [2.502, 3.633, 10.899], [5.043, -0.076, 10.898], [5.043, 3.636, 10.898], [7.537, 0.073, 10.899], [7.537, 3.487, 10.899], [3.771, -1.78, 11.886], [8.806, 1.78, 11.887]], "held_atoms": [0, 1, 2, 3, 4, 5, 6, 7, 8, 9, 10, 11, 12, 13, 14, 15, 16, 17, 18, 19, 20, 21, 22, 23], "kicked_atoms": [64], "direction_of_the_kick": [0, 0, 1], "moves_of_over_0.2_Å_by_the_end_of_the_trial_at_5.594_eV": {"S 64": [0.0, 0.0, 3.09]}}, "run_times": ["r²SCAN relaxation in VASP (66 atoms): 1,569 s on 32 vCPUs (AMD EPYC).", "single point in VASP (r²SCAN), 6 runs (65 to 66 atoms): 176 to 1,140 s each on 32 vCPUs (AMD EPYC, Intel Xeon).", "single points of a free atom or molecule in VASP, in several spin states (r²SCAN) (1 atoms): 117 s on 16 vCPUs (AMD EPYC).", "a leg of a r²SCAN trajectory in VASP, 10 runs (66 atoms): 1,517 to 8,328 s each on 32 vCPUs (AMD EPYC, Intel Xeon).", "single points in VASP (r²SCAN, r²SCAN+rVV10, PBEsol, RPBE), 2 runs (65 to 66 atoms): 432 to 546 s each on 32 vCPUs (Intel Xeon).", "single points of a free atom or molecule in VASP, in several spin states (r²SCAN, r²SCAN+rVV10, PBEsol, RPBE) (1 atoms): 101 s on 16 vCPUs (AMD EPYC).", "r²SCAN single point in VASP, with Bader's charges by critic2 (66 atoms): 177 s on 32 vCPUs (AMD EPYC)."]}